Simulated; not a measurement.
{"formula": "KTl(HF2)2", "space_group": "I422", "property": "Bader charges", "method": {"name": "r²SCAN, with Bader's analysis of the density", "program": "our DFT code", "known_error": "In our tests on over 100 crystals, our DFT code's and VASP's mean charges of an element differed by 0.01 e in the median, and by about 0.3 e at most, in perchlorates, where our DFT code's match a calculation with all the electrons."}, "notes": ["A Bader charge is not an oxidation state: in a salt it's usually smaller, and in an alloy it also counts how the atoms share the space.", "Our own script averages the atoms' charges, and gives any maximum of the density on a bond between two like atoms of a non-metal or metalloid to those atoms.", "The values leave out spin–orbit coupling.", "The remaining notes are on the crystal's structure and ground state.", "Without spin–orbit coupling, the gap in r²SCAN of a halide of Tl or Pb is typically about 10% too narrow.", "With spin–orbit coupling a gap in r²SCAN is usually too narrow, so it needn't be nearer the real one than the gap without."], "structure": {"cell": {"a": 5.72, "c": 7.056}, "sites": [["K", "2a", 0, 0, 0], ["Tl", "2b", 0, 0, 0.5], ["H", "4d", 0, 0.5, 0.25], ["F", "8j", 0.3592, 0.8592, 0.25]], "relaxed_in": "r²SCAN", "starting_structure": "a calculated one from the Open Quantum Materials Database"}, "values": {"mean_charges_e": {"K": 0.9, "Tl": 0.89, "H": 0.73, "F": -0.81}, "mean_basin_volumes_Å3": {"K": 19.6, "Tl": 27.7, "H": 0.9, "F": 16.6}}, "ground_state": {"method": "r²SCAN", "program": "our DFT code", "energy_above_hull_meV_per_atom": 7, "magnetic_order": "none"}, "run_times": {"this_property": ["Our DFT code, r²SCAN single point with Bader charges (8 atoms, 7×7×7 k-mesh): 7 s on 4 vCPUs (AMD EPYC)."]}}